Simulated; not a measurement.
{"formula": "Li3La2NpSe6", "space_group": "C2/m", "property": "relaxed structure and formation energy", "method": {"name": "r²SCAN+rVV10", "program": "dft", "known_error": "On compounds of Pa to Cm in our tests, with or without rVV10, it missed over 50 measured formation enthalpies by 0.07 to 0.08 eV per atom and 147 volumes by 2.2% on average."}, "notes": ["A learned potential took the relaxation's first steps, and DFT finished it. No distortion of lower symmetry was looked for, except any that an order of spins or orbitals brings, so the crystal may be unstable against one.", "The values with spin–orbit coupling rest on a further run, with no atom moved and the spins started along c. All the others leave it out. With Pa to Cm we haven't tested the coupling's effect on the formation energy against measurement, and it can differ much between functionals and between programs.", "The hull is built from a list of measured and predicted phases of these elements, in the same method. Most of those were relaxed by a learned potential and then loosely by DFT, which in a few left the potential's cell as it was.", "In our tests the cohesive energies of Th to Cm missed by up to 1 eV per atom.", "A label such as Li1 counts that element's sites, in the structure's order.", "The formation energy is relative to bcc Li, double hcp La, α-Np and trigonal Se.", "Our list of phases has no other structure of this formula, so none was compared.", "A partly filled 5f shell has several states in r²SCAN, and a calculation can end in one that is up to 0.1 eV per atom above the lowest, with another gap and another ranking of the magnetic orders.", "The moments on neptunium are the spins alone, without the orbital moment, which opposes the spin and is usually as large or larger. The real moments on neptunium, and their order, may be quite different, or they may vanish.", "Neptunium has no stable isotope, so this crystal is radioactive.", "With spin–orbit coupling a gap in r²SCAN+rVV10 is usually too narrow, so it needn't be nearer the real one than the gap without.", "r²SCAN+rVV10 can choose the wrong magnetic order, or give one to a crystal that really has none."], "caution": "Some of these results are doubtful; see the notes after them.", "values": {"formation_energy_eV_per_atom": -1.874, "energy_above_hull_meV_per_atom": 32, "cohesive_energy_eV_per_atom": 4.74, "band_gap_eV": 1.15, "gap_is_direct": false, "least_direct_gap_eV": 1.22, "density_g_per_cm3": 5.55, "volume_Å3_per_atom": 25.16, "magnetic_order": "antiferromagnetic", "kind_of_order_is_decided_in_this_method": true, "net_moment_μB_per_formula_unit": 0.0, "formation_energy_with_spin_orbit_eV_per_atom": -1.858, "band_gap_with_spin_orbit_eV": 0.95, "dimensions_of_bonding": 3, "is_polar": false, "nearest_neighbours_Å": {"Li–Se": 2.83, "Np–Se": 2.93, "La–Se": 2.99}, "neighbours": {"Li1": "6 Se (4 at 2.88 and 2 at 2.93 Å) [LiSe₆ octahedron, angles 85 to 95°]", "Li2": "6 Se (2 at 2.83, 2 at 2.87 and 2 at 2.99 Å) [LiSe₆ octahedron, angles 83 to 95°]", "La": "6 Se at 2.99 Å [LaSe₆ octahedron]", "Np": "6 Se (2 at 2.93 and 4 at 2.94 Å) [NpSe₆ octahedron]", "Se1": "3 Li (2 at 2.83 and 1 at 2.93 Å), 1 Np at 2.93 Å and 2 La at 2.99 Å", "Se2": "3 Li (1 at 2.87, 1 at 2.88 and 1 at 2.99 Å), 1 Np at 2.94 Å and 2 La at 2.99 Å"}, "lowest_mixture_of_other_formulas": [{"formula": "La2Se3", "space_group": "Pnma", "share_of_atoms": 0.417, "formation_energy_eV_per_atom": -2.356, "structure_is_by_analogy": true}, {"formula": "Li2Se", "space_group": "Fm-3m", "share_of_atoms": 0.375, "formation_energy_eV_per_atom": -1.42, "structure_is_from": "the Materials Project"}, {"formula": "Np2Se3", "space_group": "I-42d", "share_of_atoms": 0.208, "formation_energy_eV_per_atom": -1.882, "structure_is_from": "the Materials Project"}], "energy_above_that_mixture_meV_per_atom": 32}, "structure": {"cell": {"a": 7.353, "b": 12.75, "c": 6.886, "beta": 110.73}, "sites": [["Li", "2a", 0, 0, 0], ["Li", "4g", 0, 0.3391, 0], ["La", "4h", 0, 0.1671, 0.5], ["Np", "2d", 0, 0.5, 0.5], ["Se", "4i", 0.2584, 0, 0.7595], ["Se", "8j", 0.2503, 0.3364, 0.7613]], "relaxed_in": "r²SCAN+rVV10", "before_relaxation": {"source": "a calculated one from the Alexandria database", "space_group": "C2/m", "cell": {"a": 7.365, "b": 12.772, "c": 6.927, "beta": 110.61}, "sites": [["Li", "2a", 0, 0, 0], ["Li", "4g", 0, 0.3405, 0], ["La", "4h", 0, 0.1673, 0.5], ["Np", "2d", 0, 0.5, 0.5], ["Se", "4i", 0.2597, 0, 0.7569], ["Se", "8j", 0.2486, 0.3378, 0.7601]]}}, "notes_on_the_results": {"notes": ["Through its 6 Se, each Li shares edges with 6 Li, 4 La and 2 Np, and corners with 4 La and 2 Np. Through its 6 Se, La shares edges with 6 Li, 3 La and 3 Np, and corners with 6 Li. Through its 6 Se, Np shares edges with 6 Li and 6 La, and corners with 6 Li.", "Its gap is called direct or indirect in the zone of the magnetic cell, which is twice as large as the crystal's primitive cell and folds its bands. r²SCAN puts the filled 5f levels of neptunium too high and the empty ones too low, so the real gap may be much wider than r²SCAN's.", "Its band edges weren't searched for again with spin–orbit coupling, so its gap with that may be too wide.", "A run with spin–orbit coupling can settle in several states, so it was started both afresh and from the saved density of a run without the coupling. The start from the density gives the values with the coupling, since it ended 17 meV per Np atom below the fresh start, which had a gap of 0.81 eV. These starts can't rule out a still lower state. Each run that read the density was on the DFT code, and its time includes a repeat of the run that saved it."]}, "run_times": {"relaxation_and_ground_state": ["The learned potential PET-OMat, first guess at the structure, which DFT may not use (12 atoms): 11 s on 4 vCPUs (AMD EPYC).", "r²SCAN+rVV10 single point, 6 runs (12 atoms, spin-polarised): from 63 s (24 k-points, light settings) to 1.8 min (36 k-points) on 4 vCPUs (Intel Xeon), summing to 7.4 min.", "r²SCAN+rVV10 single point, 8 runs (spin-polarised): from 27 s (12 atoms, 160 k-points) to 3.0 min (24 atoms, 80 k-points) on 16 vCPUs, summing to 7.7 min.", "r²SCAN+rVV10 relaxation (12 atoms, 80 k-points, spin-polarised, 6 steps): 2.7 min on 16 vCPUs (Intel Xeon).", "r²SCAN+rVV10 single point with band energies, 4 runs (24 atoms, spin-polarised): from 63 s (80 k-points, bands at 15 k-points) to 4.7 min (80 k-points, bands at 72 k-points) on 16 vCPUs, summing to 10 min.", "r²SCAN+rVV10+SOC single point with band energies, 2 runs (24 atoms, 12 k-points, bands at 11 k-points): 13 to 16 min each on 16 vCPUs (Intel Xeon).", "Together these used 14 vCPU-hours."]}}